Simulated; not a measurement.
{"title": "A matched pair for the selective deposition of Ru: Ru(PhEt)(Et-chd), with BuSH as the inhibitor, on Ru(0001) and on SiOCH", "precursor": "Ru(PhEt)(Et-chd) [(1-ethyl-1,4-cyclohexadiene)(ethylbenzene)ruthenium]", "inhibitor": "BuSH [butanethiol]", "co-reactant": "H₂ [hydrogen]", "series": ["Selective deposition: each precursor, after BuSH [butanethiol], on two surfaces. The first is bare Ru(0001), and the second is methylated amorphous SiO₂ (a model of SiOCH), with 2.8 Si–CH₃ and 1.4 OH per nm²", "Selective deposition: Ru(PhEt)(Et-chd) [(1-ethyl-1,4-cyclohexadiene)(ethylbenzene)ruthenium], after each inhibitor, on two surfaces. The first is bare Ru(0001), and the second is methylated amorphous SiO₂ (a model of SiOCH), with 2.8 Si–CH₃ and 1.4 OH per nm²"], "method": "Plane-wave PAW DFT, on periodic slabs. Learned potentials quenched any glass and proposed the poses and paths, and r²SCAN+rVV10 refined the lowest, so it gives the structures, bond lengths and charges. The other functionals' energies are single points on those structures, with hybrids only where the slab has a gap. A lower pose or path may exist, and only a few sorts of first reaction were searched. On a layer those were up to three sorts at what is left of the surface, and one attack on the inhibitor.", "known_errors": "Such calculations failed our test of whether they predict a measured selectivity. A kinetic rule, which we fixed beforehand, turned their energies into a call of growth on one surface, on the other, or with no selectivity. It was right for 22 of 50 published cases (44%), where always saying “no selectivity” is right for 25. Of the 25 selective cases it got 6 and had 3 backwards, and it called 9 of the other 25 selective. Where all the functionals agreed it was right for 19 of 38. On 24 further cases it got 11, as does that same guess. This tests the slabs, the energies and that rule together, and says nothing of any one energy's accuracy. The simpler comparisons of rates that are given here weren't tested themselves, and neither they nor the methods' agreement should be read as a forecast of whether or where a film grows. Each surface is one small, ideal patch, which is taken to stay as it is. A rate is that of the most reactive site that was found, however scarce, so a face with few such sites can seem as reactive as one with many. Steps, grain boundaries, dirt, later reactions, the precursor's decomposition in the gas and the growth of nuclei are left out, so a ratio of first steps' rates isn't a film's selectivity. This method's transition states missed our check against measurements: r²SCAN+rVV10 put 18 of 19, mostly of small molecules on silicon and metals, lower against the gas than experiments do, and was off by 0.38 eV on average (76% of their mean size, or 3.7 decades in a rate at 250 °C), and rev-vdW-DF2 by 0.30 eV (59%). A second check judged r²SCAN+rVV10's mean errors by pass marks that we fixed beforehand. Its measurements are mostly of small molecules, and its desorptions mostly of weakly bound ones, near 200 K. The 55 free-energy barriers to desorption from metals were 22% off, mostly too high, which passes, but is no better than guessing one value for all (rev-vdW-DF2 was 30% off, mostly too low, and misses). Without Au and Ag r²SCAN+rVV10's error is 32%, which would miss. The 31 on bare oxides and graphite were 18% off, which passes (rev-vdW-DF2 was 29% off, and misses). The 20 prefactors of desorption were 1.5 decades off, mostly too high, which only just passes, but is no better than guessing one value for all. The 16 free-energy barriers to a first reaction on metals were 26% off, mostly too low, which misses (rev-vdW-DF2 was 26% off, mostly too low, and misses). The 14 free-energy barriers to a layer's decomposition on metals were 51% off, mostly too high, which misses, and is no better than guessing one value for all (rev-vdW-DF2 was 50% off, and misses). The worst was four times too high, in a perfect layer that left its fragments no free site, and 3 more layers gave no value. The 10 chances that a precursor reacts at a collision were 4.2 decades off, too high in 8, which misses, and is no better than guessing one value for all (rev-vdW-DF2 was 4.0 decades off, too high in 8, and misses). About half of those references are our estimates from the dose that saturates a face, whereas the calculation is for its best site. The 12 chances that H₂ or CH₄ reacts at a collision with a metal were 1.6 decades off, too high in 12, which passes (rev-vdW-DF2 was 1.0 decades off, too high in 10, and passes). The 43 full layers' densities were 27% off, which misses. On metals the outcome was right for 42 of 43 molecules that react on heating, and 18 of 27 that leave whole, which misses. Another 5 of its slowest cases hadn't ended. No rate was checked for a precursor of Mo, Ru or Hf, on a native oxide, or for any precursor on a layer. The SiOCH slab may not be in its lowest form. ", "definitions": "Energies are electronic ones, in eV, with no zero-point term. A binding energy, a top and a reaction energy count from the surface and the molecule apart, and are negative where they lie lower. A reaction's top is its highest saddle, or what stands in for one, and its products may lie higher still. Its barrier is that top above the whole molecule's bound state, as it's given. No barrier was searched between that state and the gas or a path's start, so the desorption barrier is taken as the binding's size. A reaction's values are those of the site where its path was followed, and its product may lie lower at another. A table of the fastest reaction's rates takes each method's own fastest at each temperature. But on a layer each reaction's way in from the gas was followed too, and gives the top where it's the harder step. A layer's loss counts from the intact layer, with any co-reactant apart. It's that of one of the better-held molecules, so a weaker one may go sooner, and the last ones later. A method that has no value for it is given r²SCAN+rVV10's in the fates. Those and the uptakes are a freshly dosed layer's, before any co-reactant. A star marks what is bound to the surface, and ·H a molecule or ligand that has taken up a hydrogen.", "rates": {"about": "Rates are by transition-state theory, from each named method's energies on r²SCAN+rVV10's structures, with a value for each temperature. The spread is the range of the methods' logarithms. rev-vdW-DF2 and optB88-vdW are close kin, so their agreement shows little. Gases are ideal, with their translation, rigid rotation, symmetry number and spin. Calculated vibrations are r²SCAN+rVV10's harmonic ones, of the whole molecule and of the surface's light atoms that it engages. A small imaginary one counts as real, and any under 50 cm⁻¹ is raised to that. Estimated vibrations come from a rule of ours, which turns a gas's rigid motions into soft vibrations and is fitted to calculated ones, so their prefactors are only typical ones. On 919 calculated states, most of them outside that fit, it misses the free energy's thermal part by 12% on average (about 13-fold in a rate at 280 °C), and by far more with bulky ligands, so it's shifted to match a like calculated state where there is one. For a bulky precursor that is bonded or reacting on an insulator's layer, that shift instead comes from fits of ours to how tightly its structure is held, made on about 4,000 calculated states. With each face left out in turn, they miss those states' thermal part by 5% on average (about threefold in a rate at 250 °C). They're less sure in the most crowded states, and at a top that is no saddle. On a conductor's layer the same fits are used, and are less sure, since they were made on insulators. They're corrected there by half of their mean miss on the clean face, for that precursor or else for others. Every site is taken to cover 0.2 nm², to match the calculated one, to ignore its neighbours and to trap each molecule that strikes it while it's empty. Desorption follows from that by detailed balance. “At once” marks a constant over kT/h, about 10¹³ s⁻¹, where this theory fails and no spread is given. A reaction's rate is how fast an unreacted site is converted for good, if that were its only reaction. A product can fall back until its by-product leaves, or until a further step uses it up, which is assumed to take a second. Only the time that a site spends unreacted is counted, so a rate can exceed that step's. A layer's group that leaves as a molecule counts as lost only once it's in the gas. An H atom that splits off an arriving molecule on a metal is assumed not to return. The rate includes the wait for a molecule, so it can't exceed the collisions, and methods that all reach that limit may still differ on the barrier. Tunnelling, other conformers and a weakly bound molecule's free gliding are left out, so the spread isn't the whole error. These are single steps on an ideal face, and not rates of growth.", "celsius": [150, 250, 350], "pressures_Pa": {"precursor": 10, "inhibitor": 100, "co-reactant": 100}}, "surfaces": {"Ru(0001)": {"is": "bare Ru(0001)", "work_function_eV": {"r²SCAN+rVV10": 5.15}}, "SiOCH": {"is": "methylated amorphous SiO₂ (a model of SiOCH), with 2.8 Si–CH₃ and 1.4 OH per nm²", "note": "This is one patch of 1.5 nm² of one glass, whose sites differ from each other and from other patches'. It has strained small rings, and hollows about 5 Å deep. Its methyls are all on top, where a real low-k film also has them inside, and often pores.", "slab's_band_edges_from_the_vacuum_eV": {"r²SCAN+rVV10": {"highest_filled": -7.73, "lowest_empty": -1.43}, "HSE06-D3(BJ)": {"highest_filled": -8.57, "lowest_empty": -1.24}}}}, "precursor_on_the_clean_surfaces": {"Ru(0001)": {"cell": "1.01 nm², 64 atoms before the gas, 3×3 k-points and 510 eV", "doubts": ["Some of these results are doubtful; see the notes after them."], "whole_molecule": {"held_by": "4 bonds between its Ru and the face's Ru and 4 bonds between its C and the face's Ru", "shortest_distances_Å": {"its Ru to the face's Ru": 2.38, "its C to the face's Ru": 2.14}, "its_most_stretched_bond": "Ru–C, by 91%", "bader_charge_of_the_bound_molecule_e": -0.54, "binding_energy_eV": {"r²SCAN+rVV10": -3.4, "rev-vdW-DF2": -2.82, "optB88-vdW": -2.79, "spread": "0.61 eV (18%)"}, "vibrations": "calculated", "desorption": {"log10_prefactor_per_second_at_250_C": 18.6, "log10_rate_constant_per_second": {"r²SCAN+rVV10": [-23.3, -15.2, -9.8], "rev-vdW-DF2": [-16.3, -9.6, -5.1], "optB88-vdW": [-16.0, -9.3, -4.9], "spread": [7.3, 5.9, 4.9]}}}, "fastest_reaction_by_r²SCAN+rVV10_at_250_C": {"equation": "Ru(PhEt)(Et-chd) → Ru(PhEt)* + Et-chd*", "doubts": ["Some of these results are doubtful; see the notes after them."], "sort": "scission of its Ru–Et-chd bond", "lengths_at_its_top_Å": {"Ru–C, parting": 2.86}, "bader_charge_of_the_gas's_atoms_at_its_end_e": -0.43, "reaction_energy_eV": {"r²SCAN+rVV10": -4.92, "rev-vdW-DF2": -4.2, "optB88-vdW": -4.24, "spread": "0.72 eV (15%)"}, "vibrations": "calculated", "log10_prefactor_per_second_at_250_C": 14.5, "notes_on_the_results": {"doubts": ["Its saddle is that of one stage of the reaction, and wasn't joined to the reactants and the product, so a higher one may lie on the way.", "On its path the molecule comes near its periodic image, so the values include that contact."]}}, "notes_on_the_results": {"doubts": ["The bound molecule comes within 2.3 Å of its periodic image, so its energy includes that contact.", "The bound molecule has a bond far longer than in the gas (Ru–C, by 91%), so it's only loosely called whole. Its binding, and the barriers that count from it, are those of a molecule that has already opened or partly come apart."]}}}, "inhibitor_on_the_clean_surfaces": {"Ru(0001)": {"cell": "1.01 nm², 64 atoms before the gas, 3×3 k-points and 510 eV", "whole_molecule": {"held_by": "2 bonds between its S and the face's Ru", "shortest_distances_Å": {"its S to the face's Ru": 2.3}, "bader_charge_of_the_bound_molecule_e": -0.01, "binding_energy_eV": {"r²SCAN+rVV10": -2.08, "rev-vdW-DF2": -1.77, "optB88-vdW": -1.71, "spread": "0.37 eV (18%)"}, "vibrations": "calculated", "desorption": {"log10_prefactor_per_second_at_250_C": 18.3, "log10_rate_constant_per_second": {"r²SCAN+rVV10": [-5.8, -1.2, 1.9], "rev-vdW-DF2": [-2.1, 1.8, 4.5], "optB88-vdW": [-1.4, 2.4, 4.9], "spread": [3.6, 3.0]}}}, "fastest_reaction_by_r²SCAN+rVV10_at_250_C": {"equation": "BuSH → SBu* + H*, by S–H scission", "sort": "scission of its S–H bond", "lengths_at_its_top_Å": {"S–H, parting": 1.4}, "bader_charge_of_the_gas's_atoms_at_its_end_e": -0.54, "reaction_energy_eV": {"r²SCAN+rVV10": -3.55, "rev-vdW-DF2": -3.14, "optB88-vdW": -3.02, "spread": "0.53 eV (15%)"}, "vibrations": "calculated", "log10_prefactor_per_second_at_250_C": 12.3}, "other_reactions": [{"equation": "BuSH → C₄H₉S* + H*, by C–H scission", "doubts": ["Some of these results are doubtful; see the notes after them."], "r²SCAN+rVV10": {"reaction_energy_eV": -2.51}, "notes_on_the_results": {"doubts": ["Its reaction energy is that of a lower form of the product, to which no way was calculated."]}}]}, "SiOCH": {"cell": "1.45 nm², 109 atoms before the gas, 1×1 k-points and 540 eV", "whole_molecule": {"held_by": "1 hydrogen bond between its S and the face's H and 1 hydrogen bond between its H and the face's O", "shortest_distances_Å": {"its S to the face's H": 2.22, "its H to the face's O": 2.27}, "bader_charge_of_the_bound_molecule_e": 0.06, "binding_energy_eV": {"r²SCAN+rVV10": -0.76, "rev-vdW-DF2": -0.75, "optB88-vdW": -0.96, "HSE06-D3(BJ)": -0.87, "ωB97M-V": -0.77, "spread": "0.21 eV (28%)"}, "vibrations": "calculated", "desorption": {"log10_prefactor_per_second_at_250_C": 16.9, "log10_rate_constant_per_second": {"r²SCAN+rVV10": [9.3, 10.8, 11.7], "rev-vdW-DF2": [9.4, 10.8, 11.8], "optB88-vdW": [6.8, 8.8, 10.1], "HSE06-D3(BJ)": [7.9, 9.6, 10.8], "ωB97M-V": [9.1, 10.6, 11.6], "spread": [2.6, 2.0, 1.7]}}}, "fastest_reaction_by_r²SCAN+rVV10_at_250_C": {"equation": "OH* + BuSH → SBu* + H₂O", "sort": "condensation of its S–H with the face's O–H group", "lengths_at_its_top_Å": {"S–H, parting": 1.76, "Si–O, parting": 1.8, "H–O, forming": 1.11, "Si–S, forming": 2.4}, "reaction_energy_with_the_by_product_in_the_gas_eV": {"r²SCAN+rVV10": 0.29, "rev-vdW-DF2": 0.25, "optB88-vdW": 0.14, "HSE06-D3(BJ)": 0.13, "ωB97M-V": 0.24, "spread": "0.16 eV (55%)"}, "desorption_barrier_of_the_by_product_eV": {"r²SCAN+rVV10": 0.32, "rev-vdW-DF2": 0.26, "optB88-vdW": 0.31, "HSE06-D3(BJ)": 0.26, "ωB97M-V": 0.28, "spread": "0.06 eV (19%)"}, "vibrations": "calculated and estimated", "log10_prefactor_per_second_at_250_C": 11.5}, "other_reactions": [{"equation": "BuSH → SBu* + H*, by S–H scission, opening one of the face's Si–O bonds", "r²SCAN+rVV10": {"reaction_energy_eV": -0.4}, "notes_on_the_results": {"doubts": ["At 250 °C its product mostly falls back."]}}]}}, "inhibitor_layers": {"Ru(0001)": {"form": "a layer of C₄H₉S from BuSH, held by S–Ru bonds (BuSH → C₄H₉S* + ½ H₂)", "molecules_in_the_cell": 9, "molecules_per_nm2": 5.7, "height_Å": 7.7, "bonds_to_the_face": {"S–Ru": {"for_each_molecule": 2.8, "mean_Å": 2.37}}, "share_of_the_face_hidden_from_above": 0.99, "widest_opening_from_above_Å": 0.2, "widest_opening_with_one_missing_Å": 2.3, "energy_of_adding_the_first_eV": {"r²SCAN+rVV10": -2.93, "rev-vdW-DF2": -2.64, "optB88-vdW": -2.6, "spread": "0.33 eV (11%)"}, "loss_by_heat": {"equation": "C₄H₉S* → C₄H₉* + S*", "doubts": ["Some of these results are doubtful; see the notes after them."], "reaction_energy_eV": {"r²SCAN+rVV10": 0.16, "rev-vdW-DF2": 0.11, "optB88-vdW": 0.09, "spread": "0.07 eV (44%)"}, "vibrations": "calculated and estimated", "log10_rate_of_crossing_its_top_per_molecule_per_second": {"r²SCAN+rVV10": [4.7, 6.3, 7.4], "rev-vdW-DF2": [5.4, 6.8, 7.8], "optB88-vdW": [5.0, 6.5, 7.6], "spread": [0.7, 0.5, 0.4]}, "notes_on_the_results": {"doubts": ["By r²SCAN+rVV10 at 250 °C its product mostly falls back, so its rate of crossing is an upper limit on its decomposing by this path.", "In C₄H₉S* → C₄H₉* + S* nothing was followed to the gas. Its products were reached by no joined path, and may still lie far above their lowest places. So the molecule may decompose nearly as fast as it crosses that top.", "Its reaction energy is that of a lower form of the product, to which no way was calculated.", "The layer is crowded, in that its weakest molecule gains 1.0 eV less than a lone one in r²SCAN+rVV10. Any one molecule's loss can relieve that, so a fast loss may only thin the layer.", "Some states of C₄H₉S* → C₄H₈ + SH* were found at another of the layer's molecules than its first path, so the atoms that are listed for those may be a bystander's."]}}, "loss_by_H₂": {"equation": "C₄H₉S* + H₂ → BuSH + H*", "doubts": ["Some of these results are doubtful; see the notes after them."], "note": "In r²SCAN+rVV10 its top is crossed far faster than this, and the rate is set by the escape of what leaves.", "reaction_energy_with_the_by_product_adsorbed_eV": {"r²SCAN+rVV10": 0.46, "rev-vdW-DF2": 0.58, "optB88-vdW": 0.65, "spread": "0.19 eV (41%)"}, "reaction_energy_with_the_by_product_in_the_gas_eV": {"r²SCAN+rVV10": 1.57, "rev-vdW-DF2": 1.49, "optB88-vdW": 1.74, "spread": "0.25 eV (16%)"}, "vibrations": "calculated", "log10_rate_per_molecule_per_second": {"r²SCAN+rVV10": [-9.5, -2.9], "rev-vdW-DF2": [-7.8, -4.5, -2.4], "optB88-vdW": [-10.8, -6.9, -4.3]}, "notes_on_the_results": {"doubts": ["Another proposed path, which might be lower, came to nothing in DFT.", "A stretch of its way has no located saddle, and a higher one may lie there.", "Its saddle is very loose, or another motion's.", "This is of H₂'s binding. No bound state of the whole molecule was found.", "The layer is crowded, in that its weakest molecule gains 1.0 eV less than a lone one in r²SCAN+rVV10. Any one molecule's loss can relieve that, so a fast loss may only thin the layer."]}}}, "SiOCH": {"no_layer": "No layer was built, since by r²SCAN+rVV10 the whole molecule leaves within a second even at 100 °C, and no reaction that was found would leave a lasting product within an hour at 1 kPa and up to 400 °C."}}, "precursor_on_a_full_layer": {"Ru(0001)": {"note": "These take the layer as given, though r²SCAN+rVV10 doesn't show it to stay at 150 or 250 or 350 °C.", "whole_molecule": {"held_by": "no bond or hydrogen bond, going by distances", "shortest_distances_Å": {"its H to an inhibitor's H": 2.2}, "height_of_its_Ru_above_the_undisturbed_layer's_highest_heavy_atom_Å": 3.7, "bader_charge_of_the_bound_molecule_e": 0.01, "binding_energy_eV": {"r²SCAN+rVV10": -0.57, "rev-vdW-DF2": -0.5, "optB88-vdW": -0.76, "spread": "0.26 eV (46%)"}, "vibrations": "estimated", "desorption": {"log10_rate_constant_per_second": {"r²SCAN+rVV10": ["at once", "at once", "at once"], "rev-vdW-DF2": ["at once", "at once", "at once"], "optB88-vdW": [11.4, 12.9, "at once"]}}}}}, "precursor_on_a_layer_with_one_molecule_missing": {"Ru(0001)": {"note": "These take the layer as given, though r²SCAN+rVV10 doesn't show it to stay at 150 or 250 or 350 °C.", "whole_molecule": {"held_by": "no bond or hydrogen bond, going by distances", "shortest_distances_Å": {"its H to an inhibitor's H": 2.17}, "height_of_its_Ru_above_the_undisturbed_layer's_highest_heavy_atom_Å": 2.2, "bader_charge_of_the_bound_molecule_e": 0.01, "binding_energy_eV": {"r²SCAN+rVV10": -0.81, "rev-vdW-DF2": -0.71, "optB88-vdW": -1.06, "spread": "0.35 eV (43%)"}, "vibrations": "estimated", "desorption": {"log10_prefactor_per_second_at_250_C": 19.1, "log10_rate_constant_per_second": {"r²SCAN+rVV10": [10.8, 12.4, "at once"], "rev-vdW-DF2": [11.9, "at once", "at once"], "optB88-vdW": [7.8, 10.0, 11.4], "spread": [4.1, null, null]}}}}}, "comparison": {"about": "These are calculated steps on ideal slabs, and no forecast of whether or where a film grows, even where the methods agree. A rule that we built on such steps called 22 of 50 published cases of selective deposition rightly (44%), where always saying “no selectivity” gets 25. What follows comes from the same states as the rates above. The precursor's uptake is how often an empty site gains it for at least a second. Where the bound molecule stays that long, every collision is assumed to count, less any that a calculated saddle before that state turns back. Otherwise it's the collisions times the chance of its likeliest reaction that leaves its central atom there. It has a range where a product can fall back or carry that atom off, or where the whole molecule, if it ignored its neighbours, would fill most sites but leaves within a second, as the further step that uses that state up takes a second or no time. Where r²SCAN+rVV10 has a by-product leave within that second, its calculated exit is the further step, and gives no range. By our own criterion the inhibitor stays where a lone molecule takes the layer's form within 100 s at 100 Pa, and then can't return to the gas within a second. A form that loses an H to a metal, or an acidic one to a bare metallic nitride's N or a metal's adsorbed O (whose hop to the metal is assumed), stays instead unless it's over 0.2 eV uphill in free energy, with that H adsorbed or gone as H₂ at 0.1 Pa, and always where we lack the H's energy. The layer is then taken to be complete, unless heat removes one of its molecules, or takes one over the top of a scission on a metal (other than a β hydrogen's), within a second, which may only thin it, and the precursor then has no rate. Nor has it where a form that wouldn't last crosses such a top, or loses one of two fragments other than H, sooner than it returns to the gas. Otherwise, where no form stays the surface is taken to be clean, though a few molecules may still break there, and where only another form does, whose layer wasn't calculated, the precursor has no rate. A layer is full by our own cut-off on what a further molecule gains, and a missing molecule's site is as it was before the inhibitor came. Further bonds, cross-links and reactions of a molecule's leftover ligands are left out, and only a few sorts of loss were searched. A form that has given off a by-product is assumed not to return, though on a hydroxylated oxide it might, by taking a neighbouring OH's proton.", "the_inhibitor's_fate": {"Ru(0001)": {"r²SCAN+rVV10": ["thins or decomposes", "thins or decomposes", "thins or decomposes"], "rev-vdW-DF2": ["thins or decomposes", "thins or decomposes", "thins or decomposes"], "optB88-vdW": ["thins or decomposes", "thins or decomposes", "thins or decomposes"]}, "SiOCH": {"r²SCAN+rVV10": ["reacts too slowly to stay", "reacts too slowly to stay", "reacts too slowly to stay"], "rev-vdW-DF2": ["reacts too slowly to stay", "reacts too slowly to stay", "reacts too slowly to stay"], "optB88-vdW": ["reacts too slowly to stay", "reacts too slowly to stay", "reacts too slowly to stay"], "HSE06-D3(BJ)": ["reacts too slowly to stay", "reacts too slowly to stay", "reacts too slowly to stay"], "ωB97M-V": ["reacts too slowly to stay", "reacts too slowly to stay", "reacts too slowly to stay"]}}, "log10_of_the_precursor's_uptake_on_Ru(0001)_over_that_on_SiOCH": {"without the inhibitor": {"r²SCAN+rVV10": ["11.9 to 14.0", "10.9 to 15.0", "10.1 to 15.8"], "rev-vdW-DF2": ["13.2 to 15.8", "11.9 to 16.6", "11.0 to 17.1"], "optB88-vdW": ["8.7 to 10.7", "8.3 to 12.4", "7.9 to 13.6"], "spread": [5.1, 4.2, 3.5]}}, "at_250_C": {"the inhibitor": "By r²SCAN+rVV10, on Ru(0001) the inhibitor thins or decomposes, and on SiOCH it reacts too slowly to stay. On Ru(0001) heat breaks up a better-held molecule of the layer in very roughly 10^-6 s (C₄H₉S* → C₄H₉* + S*, +0.2 eV), though its fragments may rejoin. What that leaves can differ from the calculated gap.", "without the inhibitor": "By r²SCAN+rVV10, on Ru(0001) the precursor binds by 3.4 eV and stays, and is assumed to be taken up at every collision, which is an upper limit, as any barrier on its way in is left out. On Ru(0001) its bound state already has a bond far longer than in the gas, and so is partly reacted. On SiOCH the precursor is taken up by reacting (O–H* + Ru(PhEt)(Et-chd) → O–Ru(PhEt)(Et-chd·H)* (one of its paths)), at under 10^-10 s⁻¹, or at about 10^-7 s⁻¹ if the product of another path (O–H* + Ru(PhEt)(Et-chd) → O–Ru(Et-chd)(PhEt·H)*), which can fall back, is used up at once. On SiOCH that reaction may have an easier way than the one that is given, so the rate may be too low. On SiOCH the uptake leaves out one more reaction, which has no sound top, and is probably slower. Its calculated uptake is at least tenfold faster on Ru(0001) by all 3 methods."}}, "run_times": {"about": "Measured hours of all the calculations that this pair draws on, most of which other records share. A card is a GPU.", "programs": ["dft", "dft", "PET-MAD-S 1.6.0", "dft-python", "simple-dftd3 1.7"], "r²SCAN+rVV10": {"core_hours": 2257.14}, "rev-vdW-DF2": {"core_hours": 215.01}, "optB88-vdW": {"core_hours": 277.52}, "HSE06-D3(BJ)": {"core_hours": 0.08, "card_hours": 0.11}, "ωB97M-V": {"core_hours": 0.23, "card_hours": 0.24}, "searches, and other runs": {"core_hours": 1044.9, "card_hours": 0.28}}}